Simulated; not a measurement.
{"film": "amorphous In–Ga–Zn oxide (In:Ga:Zn = 4:2:3)", "defect": "one added H", "method": "Plane-wave PAW DFT in VASP 6.6.1, with the potentials In_d, Ga_d_GW, Zn, O and H, at 450 eV, in a periodic amorphous cell of about 72 metal atoms, made self-consistent at the one k-point (¼, ¼, ¼). Each run begins with a rough one in PBEsol, which in a charged cell gives a BRMIX warning, as it starts from neutral atoms. Every run is a single point at a structure that r²SCAN relaxed in our DFT code, in a cell that a learned potential had quenched. A defect's structure is a minimum from a search about one site. It needn't be the lowest there, nor its charge the stable one. The cell has one defect for about 100 O, and a uniform background cancels any charge. Its O are matched to the perfect film's by the least movement, which also names any vacant site, and a distance from the defect is from the nearest of that site and its H. r²SCAN and LAK are meta-GGAs, and HSE06 is a screened hybrid. A quadrupole coupling, as NMR sees it, is C_Q = eQV_zz/h, where V_zz is the largest principal value in size of the electric field gradient at the nucleus, with the atoms at rest and no spin. η is that tensor's asymmetry, from 0 to 1, and near 1 the sign of C_Q means little. Q is 2.85783 for ²H, −25.58 for ¹⁷O, 772 for ¹¹⁵In, 107 for ⁷¹Ga and 122 for ⁶⁷Zn, in mb (Pyykkö, Mol. Phys. 116, 1328, 2018), the last good to 8%. The cores are frozen, so their polarisation is left out. The atoms described are any H, any hydroxyl's O, the nearest metal to any H on metal and, where electrons are trapped, the nearby metal or pair of metals whose spheres gain most s electrons in r²SCAN. Beside an H, those must also match the metals that hold the electrons in our DFT code. If that leaves no O or no metal, the most changed one is added, which is that within 4 Å whose 1s level the defect moves most, up or down. In, Ga and Zn count as bonded to O within 2.65, 2.35 and 2.5 Å, and to H within 2.45, 2.2 and 2.25, and H to O within 1.3.", "film's_making": "The film is modelled by 6 cubic, periodic and stoichiometric cells of 168 atoms, with no surface and no hydrogen of their own. A learned potential cooled each from a melt, at 10 K/ps from 1,900 to 700 K, at no pressure. 2 more of this film's cells were dropped for beginning to crystallise. r²SCAN relaxed the cells to zero pressure, though a cube keeps a shear stress of about 1 GPa, and aged them: it put a vacancy (neutral, and +2) or a proton at each O, or a hydride beside each metal atom, relaxed, undid that and relaxed again, and kept any form that was over 0.04 eV lower with no O–O or metal–metal bond. A wider search can still find lower ones. A sputtered or ALD film isn't made so, and its structure may differ.", "known_errors": "Against PySCF's r²SCAN with all electrons in 11 small molecules, the gradients at In, Ga and Zn were on average 10 to 12% too small with the usual potentials, and 2 to 4% with semicore ones, which free the next s and p shells. With either they were about 4% too small at O, and 3% too large at H. In four cells of amorphous InGaZnO₄, semicore potentials raised In's by 10%, Ga's by 9% and Zn's by 4%. No value here is corrected for that. In five defects' cells with the usual potentials, a cutoff of 600 eV or four k-points moved an element's in r²SCAN by under 1% on average. No larger cell was tried, and no second code has repeated a film.", "lab_check": "Against seven measured couplings of Zn, Ga and O in crystalline oxides and hydroxides, r²SCAN's median miss was 20%, which misses our bar of 15%, LAK's 20% and HSE06's 18%. r²SCAN's were 20 to 26% too small at three Ga, 43% at the one Zn, and up to 17% too large at three O. With semicore potentials, which we tried afterwards, its median miss was 18%. We found none at In or H, or in a film.", "series": "Quadrupole couplings: added H atoms in amorphous In–Ga–Zn oxide (In:Ga:Zn = 4:2:3)", "cell": {"name": "cell 4, site 132", "atoms_with_no_defect": "In32 Ga16 Zn24 O96", "side_Å": 12.96, "film's_density_g/cm³": 6.04}, "charge": "−1", "hydrogen_is": "H on metal", "atoms_within_4_Å_of_the_defect_or_described_below,_by_their_numbers_in_this_cell,_xyz_in_Å": "H 168: 0.00 0.00 0.00; Zn 53: 1.28 -0.92 -0.42; In 21: -1.91 0.09 0.14; O 109: 0.84 1.61 -1.41; In 23: 0.53 2.27 0.58; O 132: 1.10 -2.03 1.30; O 121: -1.33 -0.84 2.14; O 92: -1.76 -1.98 -0.45; O 86: 1.64 0.94 1.97; O 148: -1.46 1.91 1.29; O 135: -2.41 0.84 -1.73; In 0: 0.54 -0.47 3.05; O 118: 3.11 0.06 -0.53; O 153: 1.44 -2.33 -1.74; In 24: -0.87 -2.82 1.35; In 18: -1.02 2.25 -2.40; O 103: -0.88 3.51 -0.66; In 8: -0.77 -3.14 -1.90; In 19: 2.89 1.74 -1.81; Zn 63: 3.51 0.30 1.49", "about_this_form": ["This form came from a search for H on metal, which usually isn't the lowest at this charge: in r²SCAN a hydroxyl beside a metal–metal bond is often lower.", "The film doesn't go back once this defect is undone, so its changes include a lasting rearrangement."], "nuclei": [{"nucleus": "²H of atom 168", "is": "an H on metal", "neighbours_(and_how_many_O_each_metal_has)": "Zn at 1.63 Å (3 O), In at 1.92 Å (5 O), In at 2.40 Å (5 O); nearest O at 2.30 and 2.65 Å", "C_Q_MHz": {"r²SCAN": 0.074, "LAK": 0.076, "HSE06": 0.077}, "η": {"r²SCAN": 0.3, "LAK": 0.3, "HSE06": 0.3}}, {"nucleus": "¹⁷O of atom 109", "is": "the most changed O within 4 Å", "neighbours_(and_how_many_O_each_metal_has)": "In at 2.09 Å (5 O), In at 2.12 Å (5 O), In at 2.20 Å (6 O); H at 2.30 Å", "from_the_defect_Å": 2.3, "in_the_perfect_film": "Zn at 2.04 Å (5 O), In at 2.22 Å (6 O), In at 2.25 Å (5 O), In at 2.34 Å (6 O)", "moved_from_there_Å": 0.69, "in_the_perfect_film_in_r²SCAN": {"C_Q_MHz": -0.72, "η": 0.6}, "C_Q_MHz": {"r²SCAN": 5.27, "LAK": 5.01, "HSE06": 5.55}, "η": {"r²SCAN": 0.41, "LAK": 0.45, "HSE06": 0.39}}, {"nucleus": "⁶⁷Zn of atom 53", "is": "the nearest metal to an H on metal", "neighbours": "O at 1.94, 2.06 and 2.08 Å; H at 1.63 Å; nearest metal In at 3.13 Å", "from_the_defect_Å": 1.63, "in_the_perfect_film": "O at 1.97, 2.04, 2.05, 2.26 and 2.26 Å; nearest metal In at 3.15 Å", "moved_from_there_Å": 0.25, "in_the_perfect_film_in_r²SCAN": {"C_Q_MHz": 13.4, "η": 0.89}, "C_Q_MHz": {"r²SCAN": -19.2, "LAK": -19.6, "HSE06": -20.0}, "η": {"r²SCAN": 0.5, "LAK": 0.49, "HSE06": 0.46}}], "other_atoms_within_4_Å": {"columns": "the atom (and its neighbours), its distance from the defect in Å, C_Q in MHz in the perfect film in r²SCAN, the same here in r²SCAN, LAK and HSE06, and η here in r²SCAN", "rows": ["In 21 (5 O and 1 H, was 5 O) 1.92 202 -59 -58 -62 0.44", "In 23 (5 O and 1 H, was 6 O) 2.40 -150 -212 -208 -224 0.60", "O 132 (In3Zn) 2.65 2.18 -2.10 -1.95 -2.34 0.52", "O 121 (In4) 2.66 -3.40 -3.70 -3.53 -3.87 0.04", "O 92 (In3, was In3Zn) 2.69 -3.55 -3.75 -3.46 -3.97 0.94", "O 86 (In2Zn2) 2.73 -2.63 2.91 2.78 3.03 0.84", "O 148 (In2Zn2, was In2Zn) 2.73 4.49 1.94 1.82 2.06 0.55", "O 135 (In3) 3.09 3.66 3.78 3.34 4.08 0.27", "In 0 (5 O) 3.13 100 136 136 143 0.44", "O 118 (In2Zn2) 3.15 2.43 2.43 2.27 2.61 0.54", "O 153 (In2Zn2) 3.25 2.54 2.94 2.76 3.09 0.40", "In 24 (6 O) 3.25 116 -76 -75 -79 0.89", "In 18 (6 O) 3.45 199 -127 -125 -134 0.56", "O 103 (In2GaZn) 3.68 1.51 -1.78 -1.64 -1.87 0.74", "In 8 (6 O) 3.75 -162 -187 -187 -198 0.23", "In 19 (5 O) 3.83 266 123 121 130 0.89", "Zn 63 (5 O) 3.83 -11.0 13.8 14.1 13.9 0.60"]}, "run_times": ["r²SCAN ground state, with core levels and field gradients, in VASP, 2 runs (168 to 169 atoms): 431 to 632 s each on 16 vCPUs (AMD EPYC).", "LAK ground state, with core levels and field gradients, in VASP (169 atoms): 1,215 s on 16 vCPUs (Intel Xeon).", "HSE06 ground state, with core levels and field gradients, in VASP (169 atoms): 3,156 s on 16 vCPUs (AMD EPYC)."]}